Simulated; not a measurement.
{"formula": "FeRu4Al5", "space_group": "P4/mmm", "property": "altermagnetism and spin splitting", "method": {"name": "r²SCAN", "program": "dft", "known_error": "Its classing of a given order agreed with a second analysis for all 137 antiferromagnets in our tests, so it is as sure as the calculated order and structure."}, "notes": ["In the calculated order, spins are opposed in half of the Fe–Fe pairs at 3.03 Å and in all at 4.28 Å. The real crystal's pattern can be another.", "The remaining notes are on the crystal's structure and ground state.", "r²SCAN puts the magnetic metals Cr, Fe and Co too low in energy beside many of their compounds, so one that has been made can seem unstable, most of all where that element is among its competing phases.", "r²SCAN can give a metal moments that are too large, or that the real one lacks, and can choose the wrong order."], "caution": "The crystal's structure or ground state is in some doubt; see the notes after the results.", "values": {"is_altermagnet": false, "largest_spin_moment_within_a_sphere_μB": 2.5}, "structure": {"cell": {"a": 3.026, "c": 14.426}, "sites": [["Fe", "1a", 0, 0, 0], ["Ru", "2g", 0, 0, 0.1898], ["Ru", "2g", 0, 0, 0.3973], ["Al", "1d", 0.5, 0.5, 0.5], ["Al", "2h", 0.5, 0.5, 0.0989], ["Al", "2h", 0.5, 0.5, 0.2963]], "relaxed_in": "r²SCAN", "starting_structure": "a calculated one from the Alexandria database"}, "ground_state": {"method": "r²SCAN", "program": "dft", "energy_above_hull_meV_per_atom": 49, "magnetic_order": "antiferromagnetic"}, "notes_on_the_results": {"notes": ["It isn't an altermagnet, since a translation takes one spin's atoms to the other's, which makes the two spins' bands the same at every k-point. None of the orders that were searched is one.", "The remaining notes are on the crystal's structure and ground state.", "In its magnetic order, a distortion strains the crystal by up to 0.3%, which is averaged out in the structure that is given."]}}